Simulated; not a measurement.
{"series": "Wet etching of AlCl₂(H₂O)–AsH₂, with 3 further water molecules", "what_changes": "the etchant", "about": "These values are gathered from the members' own records, and the series may have further members that aren't given here. A pair of members is compared in the methods that have both. The methods disagree on it if two put it in opposite orders, each by more than any stated margin, and it's otherwise too close to tell if one is within that margin. Signs are counted likewise. A percentage is null where the mean size is within the margin. Agreement between methods doesn't show that they're right.", "quantities": [{"quantity": "the free energy of the whole reaction with the neutral reagent, between separate molecules with no explicit water at 25 °C, in kJ/mol", "methods_and_checks": ["Each cluster is a free molecule, whose name gives the bond that breaks after a dash, or as atoms 1 and 2 of its SMILES, and one step's rate isn't a film's etch rate. The functionals' values are def2-TZVPD single points by PySCF 2.15.1, in SMD water unless another continuum is named, on B3LYP-D4's structures, which a learned potential proposed, and with B3LYP-D4's vibrations. Any CCSD(T) is Psi4 1.11's DLPNO, with MP2's correction to the basis limit and ωB97M-V's solvation. The separate reactants are the cluster alone, and the etchant with its waters, each at 1 mol/L but for water, which is pure.", "Against eight measured equilibria, ωB97M-V's net reactions are 28 kJ/mol (109%) too favourable for the four in which HF replaces a borate's OH, and 6 (47%) off on average for the rest.", {"for": ["HF"], "about": "Against the NBS tables (Wagman et al., J. Phys. Chem. Ref. Data 11, Suppl. 2, 1982), ωB97M-V in SMD hydrates a lone HF 14 kJ/mol (43%) too weakly, and a water 4 kJ/mol (16%) too strongly, which by itself makes the side with HF too high."}], "members": [{"member": "water", "ωB97M-V": -81.6, "PBE0-D3(BJ)": -67.8, "r²SCAN-D4": -82.5, "LC-ωPBE-D3(BJ)": -74.2, "CCSD(T)": -80.0, "ωB97M-V in C-PCM": -84.1}, {"member": "HF", "ωB97M-V": -132.5, "PBE0-D3(BJ)": -118.0, "r²SCAN-D4": -135.6, "LC-ωPBE-D3(BJ)": -125.2, "CCSD(T)": -132.5, "ωB97M-V in C-PCM": -131.0}, {"member": "H₃PO₄", "ωB97M-V": -111.1, "PBE0-D3(BJ)": -101.7, "r²SCAN-D4": -114.4, "LC-ωPBE-D3(BJ)": -108.0, "CCSD(T)": -111.4, "ωB97M-V in C-PCM": -118.4}, {"member": "HCl", "ωB97M-V": -107.4, "PBE0-D3(BJ)": -98.3, "r²SCAN-D4": -107.8, "LC-ωPBE-D3(BJ)": -102.1, "CCSD(T)": -107.0, "ωB97M-V in C-PCM": -104.6}, {"member": "HBr", "ωB97M-V": -106.5, "PBE0-D3(BJ)": -98.9, "r²SCAN-D4": -105.9, "LC-ωPBE-D3(BJ)": -102.4, "CCSD(T)": -106.6, "ωB97M-V in C-PCM": -104.0}, {"member": "H₂O₂, as an oxidant", "note": "The form of [OH2]->[Al]([Cl])([Cl])[O][AsH2] that is used has OH(Al) and OH(Al)(As) in place of the named form's O(Al)(As) and OH₂(Al), since none was found that is clearly lower by ωB97M-V.", "ωB97M-V": -397.5, "PBE0-D3(BJ)": -374.9, "r²SCAN-D4": -384.5, "LC-ωPBE-D3(BJ)": -389.0, "CCSD(T)": -402.1, "ωB97M-V in C-PCM": -381.1}, {"member": "Br₂, as an oxidant", "ωB97M-V": -250.9, "PBE0-D3(BJ)": -242.1, "r²SCAN-D4": -249.0, "LC-ωPBE-D3(BJ)": -247.7, "CCSD(T)": -248.5, "ωB97M-V in C-PCM": -240.1}], "agreement": {"margin": 4.0, "all methods": {"on_each_member's_sign": {"agree": 7, "disagree": 0}, "on_each_pair's_order": {"agree": 18, "disagree": 0, "too_close_to_tell": 3}}, "PBE0-D3(BJ) against ωB97M-V": {"on_each_member's_sign": {"agree": 7, "disagree": 0}, "on_each_pair's_order": {"agree": 18, "disagree": 0, "too_close_to_tell": 3}, "mean_difference": 12.3, "mean_absolute_difference_as_percent_of_the_mean_size": 7.2, "mean_absolute_difference_in_changes_between_members_as_percent_of_their_mean_size": 4.8}, "r²SCAN-D4 against ωB97M-V": {"on_each_member's_sign": {"agree": 7, "disagree": 0}, "on_each_pair's_order": {"agree": 19, "disagree": 0, "too_close_to_tell": 2}, "mean_difference": 1.11, "mean_absolute_difference_as_percent_of_the_mean_size": 2.0, "mean_absolute_difference_in_changes_between_members_as_percent_of_their_mean_size": 4.8}, "LC-ωPBE-D3(BJ) against ωB97M-V": {"on_each_member's_sign": {"agree": 7, "disagree": 0}, "on_each_pair's_order": {"agree": 19, "disagree": 0, "too_close_to_tell": 2}, "mean_difference": 5.56, "mean_absolute_difference_as_percent_of_the_mean_size": 3.3, "mean_absolute_difference_in_changes_between_members_as_percent_of_their_mean_size": 2.2}, "CCSD(T) against ωB97M-V": {"on_each_member's_sign": {"agree": 7, "disagree": 0}, "on_each_pair's_order": {"agree": 19, "disagree": 0, "too_close_to_tell": 2}, "mean_difference": -0.0857, "mean_absolute_difference_as_percent_of_the_mean_size": 0.8, "mean_absolute_difference_in_changes_between_members_as_percent_of_their_mean_size": 2.0}, "ωB97M-V in C-PCM against ωB97M-V": {"on_each_member's_sign": {"agree": 7, "disagree": 0}, "on_each_pair's_order": {"agree": 19, "disagree": 0, "too_close_to_tell": 2}, "mean_difference": 3.46, "mean_absolute_difference_as_percent_of_the_mean_size": 3.7, "mean_absolute_difference_in_changes_between_members_as_percent_of_their_mean_size": 7.8}}}, {"quantity": "the free-energy barrier at 25 °C, in kJ/mol, as the largest rise from the separate reactants, their complex or an intermediate", "methods_and_checks": ["Each cluster is a free molecule, whose name gives the bond that breaks after a dash, or as atoms 1 and 2 of its SMILES, and one step's rate isn't a film's etch rate. The functionals' values are def2-TZVPD single points by PySCF 2.15.1, in SMD water unless another continuum is named, on B3LYP-D4's structures, which a learned potential proposed, and with B3LYP-D4's vibrations. Any CCSD(T) is Psi4 1.11's DLPNO, with MP2's correction to the basis limit and ωB97M-V's solvation. The separate reactants are the cluster alone, and the etchant with its waters, each at 1 mol/L but for water, which is pure. Every method's barrier is along the path whose top is the lowest found by ωB97M-V, though it may start from a minimum beside that path, and every method's highest free energy is on that same path, which needn't be the lowest by the other methods. These calculations missed their check against measurements. ωB97M-V's barriers are 13 kJ/mol (17%) off on average for molecules in water, and order 49 of 53 clearly different pairs rightly, but its differences are about as far off as the measured ones are large. Against films' etch rates it's 27 kJ/mol (30%) off for Si, Ge and their compounds, and 44 (54%) too low for metals' oxides. It orders only 24 of 35 clear pairs of films rightly, and wrongly makes nitride faster than silica in dilute HF, and Ge slower than Si in H₂O₂.", "A metal starts with at most four neighbours here, fewer than it has in many solids, and so may react far more easily than its film. Its levels include its uptake of water, which is taken to be fast, so they aren't like for like with a nonmetal's. It can take up only the case's own few waters, which it shares with any second metal, so it may still have too few.", {"for": ["OH⁻", "H₃O⁺ (hydrolysis)"], "about": "Water's own path also runs in such a bath, so a barrier above water's doesn't mean that this etchant slows the step."}, {"for": ["HCl", "HBr"], "about": "The etchant's parts start together, and the cost of bringing them together from a dilute bath is left out."}, {"for": ["H₂O₂, as an oxidant"], "about": "In our oxidations by peroxides, ωB97M-V is on average 14 kJ/mol (about 12% of the barrier) above CCSD(T) at 100 highest saddles whose O–O is over 1.7 Å, by up to 49, but on average level with it at 292 shorter ones. So a barrier with a long O–O is probably too high, and its choice between two mechanisms with unlike O–O lengths is unreliable."}, {"for": ["H₂O₂, as an oxidant", "Br₂, as an oxidant"], "about": "The products' complex is the lowest oxidised form that was found, which may lie further steps beyond the last saddle."}], "members": [{"member": "OH⁻", "note": "Hydrolysis.", "ωB97M-V": 36.1, "PBE0-D3(BJ)": 43.1, "r²SCAN-D4": 34.8, "LC-ωPBE-D3(BJ)": 44.4, "ωB97M-V in C-PCM": 29.1}, {"member": "H₃O⁺ (hydrolysis)", "note": "Hydrolysis.", "ωB97M-V": 45.3, "PBE0-D3(BJ)": 28.5, "r²SCAN-D4": 26.6, "LC-ωPBE-D3(BJ)": 34.0, "ωB97M-V in C-PCM": 49.8}, {"member": "HF", "note": "Direct.", "ωB97M-V": 67.2, "PBE0-D3(BJ)": 58.8, "r²SCAN-D4": 66.5, "LC-ωPBE-D3(BJ)": 64.5, "ωB97M-V in C-PCM": 75.9}, {"member": "H₃PO₄", "note": "Binding first.", "ωB97M-V": 51.2, "PBE0-D3(BJ)": 49.7, "r²SCAN-D4": 49.7, "LC-ωPBE-D3(BJ)": 49.6, "ωB97M-V in C-PCM": 65.2}, {"member": "HCl", "note": "Binding first. Its zero leaves out the coming together of Cl⁻ and H₃O⁺ from a dilute bath, whose free energy is +22 kJ/mol by ωB97M-V at 1 mol/L, from three waters round each. Its record lists a doubt.", "ωB97M-V": 47.5, "PBE0-D3(BJ)": 46.2, "r²SCAN-D4": 49.6, "LC-ωPBE-D3(BJ)": 47.4, "ωB97M-V in C-PCM": 45.6}, {"member": "HBr", "note": "Direct. Its zero leaves out the coming together of Br⁻ and H₃O⁺ from a dilute bath, whose free energy is +25 kJ/mol by ωB97M-V at 1 mol/L, from three waters round each. Its record lists a doubt.", "ωB97M-V": 34.5, "PBE0-D3(BJ)": 44.2, "r²SCAN-D4": 39.2, "LC-ωPBE-D3(BJ)": 48.0, "ωB97M-V in C-PCM": 36.5}, {"member": "H₂O₂, as an oxidant", "note": "Oxidation in several steps. Its record lists a doubt.", "ωB97M-V": 86.2, "PBE0-D3(BJ)": 70.4, "LC-ωPBE-D3(BJ)": 108.7}, {"member": "Br₂, as an oxidant", "note": "Oxidation in several steps. Its record lists a doubt.", "ωB97M-V": 8.3, "PBE0-D3(BJ)": 4.7, "r²SCAN-D4": 2.6, "LC-ωPBE-D3(BJ)": 11.1, "ωB97M-V in C-PCM": 12.0}]}, {"quantity": "the path's highest free energy above the separate reactants at 25 °C, in kJ/mol", "methods_and_checks": ["Each cluster is a free molecule, whose name gives the bond that breaks after a dash, or as atoms 1 and 2 of its SMILES, and one step's rate isn't a film's etch rate. The functionals' values are def2-TZVPD single points by PySCF 2.15.1, in SMD water unless another continuum is named, on B3LYP-D4's structures, which a learned potential proposed, and with B3LYP-D4's vibrations. Any CCSD(T) is Psi4 1.11's DLPNO, with MP2's correction to the basis limit and ωB97M-V's solvation. The separate reactants are the cluster alone, and the etchant with its waters, each at 1 mol/L but for water, which is pure. Every method's barrier is along the path whose top is the lowest found by ωB97M-V, though it may start from a minimum beside that path, and every method's highest free energy is on that same path, which needn't be the lowest by the other methods. These calculations missed their check against measurements. ωB97M-V's barriers are 13 kJ/mol (17%) off on average for molecules in water, and order 49 of 53 clearly different pairs rightly, but its differences are about as far off as the measured ones are large. Against films' etch rates it's 27 kJ/mol (30%) off for Si, Ge and their compounds, and 44 (54%) too low for metals' oxides. It orders only 24 of 35 clear pairs of films rightly, and wrongly makes nitride faster than silica in dilute HF, and Ge slower than Si in H₂O₂.", "A metal starts with at most four neighbours here, fewer than it has in many solids, and so may react far more easily than its film. Its levels include its uptake of water, which is taken to be fast, so they aren't like for like with a nonmetal's. It can take up only the case's own few waters, which it shares with any second metal, so it may still have too few.", {"for": ["OH⁻", "H₃O⁺ (hydrolysis)"], "about": "Water's own path also runs in such a bath, so a barrier above water's doesn't mean that this etchant slows the step."}, {"for": ["HCl", "HBr"], "about": "The etchant's parts start together, and the cost of bringing them together from a dilute bath is left out."}, {"for": ["H₂O₂, as an oxidant"], "about": "In our oxidations by peroxides, ωB97M-V is on average 14 kJ/mol (about 12% of the barrier) above CCSD(T) at 100 highest saddles whose O–O is over 1.7 Å, by up to 49, but on average level with it at 292 shorter ones. So a barrier with a long O–O is probably too high, and its choice between two mechanisms with unlike O–O lengths is unreliable."}, {"for": ["H₂O₂, as an oxidant", "Br₂, as an oxidant"], "about": "The products' complex is the lowest oxidised form that was found, which may lie further steps beyond the last saddle."}], "members": [{"member": "OH⁻", "ωB97M-V": -40.4, "PBE0-D3(BJ)": -34.1, "r²SCAN-D4": -40.6, "LC-ωPBE-D3(BJ)": -29.8, "ωB97M-V in C-PCM": -69.3}, {"member": "H₃O⁺ (hydrolysis)", "ωB97M-V": 45.3, "PBE0-D3(BJ)": 28.5, "r²SCAN-D4": 26.6, "LC-ωPBE-D3(BJ)": 34.0, "ωB97M-V in C-PCM": 49.8}, {"member": "HF", "ωB97M-V": 17.8, "PBE0-D3(BJ)": 21.2, "r²SCAN-D4": 10.3, "LC-ωPBE-D3(BJ)": 11.2, "ωB97M-V in C-PCM": 10.9}, {"member": "H₃PO₄", "ωB97M-V": 12.5, "PBE0-D3(BJ)": 11.5, "r²SCAN-D4": 2.1, "LC-ωPBE-D3(BJ)": 5.3, "ωB97M-V in C-PCM": -4.0}, {"member": "HCl", "ωB97M-V": 25.4, "PBE0-D3(BJ)": 10.5, "r²SCAN-D4": 10.1, "LC-ωPBE-D3(BJ)": 12.7, "ωB97M-V in C-PCM": 29.6}, {"member": "HBr", "ωB97M-V": 27.5, "PBE0-D3(BJ)": 12.8, "r²SCAN-D4": 12.6, "LC-ωPBE-D3(BJ)": 15.3, "ωB97M-V in C-PCM": 31.1}, {"member": "H₂O₂, as an oxidant", "ωB97M-V": 43.2, "PBE0-D3(BJ)": 28.0, "LC-ωPBE-D3(BJ)": 55.1}, {"member": "Br₂, as an oxidant", "ωB97M-V": 7.9, "PBE0-D3(BJ)": -12.5, "r²SCAN-D4": -11.6, "LC-ωPBE-D3(BJ)": 5.3, "ωB97M-V in C-PCM": 5.1}]}]}